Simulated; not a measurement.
{"formula": "AgHg2BS4", "space_group": "Pmn2_1", "property": "point defect", "of": {"defect": "Ag on Hg's site"}, "method": {"name": "DD-RSH-CAM supercell at one k-point, with the atoms held where r²SCAN left them after a search in PBEsol, and corrected for its size", "program": "VASP 6.6.1, with our DFT code for the band gap and the permittivities, and pydefect 0.10.1 for the correction"}, "notes": ["Charges from +3 to −3 were calculated, in a supercell of 64 atoms whose images lie 12.1 Å apart. There, at one mean-value k-point, away from Γ, VASP relaxed 24 defect structures with PBEsol, and then, with r²SCAN, the best at each charge that the defect held. A relaxation stops, often at its first step in the second functional, once it is predicted to gain under 4 meV more in the first or 8 meV in the second, and that gain is counted. One that runs out of steps may have up to 50 meV left. The size correction (after Kumagai and Oba) uses a static permittivity of 14 to 23 by axis.", "The remaining notes are on the crystal's structure and ground state.", "r²SCAN puts Cu's and Ag's filled d levels too high, so such a compound's gap is typically 0.6 to 1.1 eV too narrow, and can close."], "caution": "Some of these results are doubtful; see the notes after them.", "values": {"stable_charges": null, "transition_levels": null}, "structure": {"cell": {"a": 7.796, "b": 6.621, "c": 6.456}, "sites": [["Ag", "2a", 0, 0.148, 0], ["Hg", "4b", 0.2432, 0.2992, 0.4694], ["B", "2a", 0, 0.8108, 0.4944], ["S", "2a", 0, 0.0816, 0.6084], ["S", "2a", 0, 0.8099, 0.1947], ["S", "4b", 0.2088, 0.6784, 0.5848]], "relaxed_in": "r²SCAN", "starting_structure": "a calculated one from the Alexandria database"}, "ground_state": {"method": "r²SCAN", "program": "our DFT code", "energy_above_hull_meV_per_atom": 29, "magnetic_order": "none"}, "notes_on_the_results": {"notes": ["VASP then ran DD-RSH-CAM on five of the defect's structures and on the perfect cell, with the atoms held. Those are the states that were stable in r²SCAN or might become so, with any other spin that lay lowest in PBEsol but that neither of the two could hold, and the hybrid hasn't tested any other charge. The valence-band top is the perfect cell's highest level, moved by r²SCAN's step from its k-point to the true top, and the gap of 1.9 eV is DD-RSH-CAM's by our DFT code. These values leave out spin–orbit coupling, which narrows the ground state's gap by 0.02 eV. DD-RSH-CAM's share of exact exchange falls from 100% at short range to 12% at long range, which is the inverse of the crystal's electronic permittivity, and is half way between at 0.4 Å.", "Its levels in DD-RSH-CAM aren't settled, since at a charge of +2 a carrier has a wide orbital, which in so small a cell gains up to 0.2 eV too much by exchange with itself.", "Counting from the valence-band top, the study from r²SCAN's energies, in HSE06's gap of 1.6 eV, has (+1/−1) at 0.37 eV. That puts (+1/−1) 1.27 eV below HSE06's conduction-band bottom.", "These further numbers aren't settled. By DD-RSH-CAM's own states, at +3, +2, +1, 0 and −1, (+2/+1) lies 0.04 eV above the valence-band top, and (+1/−1) lies 0.54 eV above the valence-band top. The energy of so spread a hole depends on the cell. At its one k-point, the perfect crystal's highest filled level lies 0.21 eV below the valence-band top, and the hole gains up to 0.21 eV by exchange with itself."], "on_the_method": {"known_error": "This sort of defect wasn't checked systematically, but donors' levels deeper than 0.1 eV were 0.4 eV from measured ones on average, and anion vacancies' 0.2 eV."}}, "run_times": {"this_property": ["Our DFT code, r²SCAN DFPT permittivity and Born charges with their ground state (16 atoms, 72 k-points, 180-point k-mesh for the density and further k-points of its own for the field's response): 4.5 min on 4 vCPUs (AMD EPYC 9R45).", "Our DFT code, RPA@r²SCAN dielectric matrix at one q-point with its ground state (16 atoms, 2 k-points, 1,390 empty bands, 150 eV screening cutoff): 33 s on 16 vCPUs (AMD EPYC).", "Our DFT code, DD-RSH-CAM single point (16 atoms, 54 k-points): 3.0 min on 16 vCPUs (AMD EPYC).", "Our DFT code, DD-RSH-CAM's screened stand-in single point with band energies (16 atoms, 54 k-points, bands at 2 k-points): 3.9 min on 16 vCPUs (AMD EPYC).", "Our DFT code, r²SCAN single point (16 atoms, 36 k-points): 16 s on 4 vCPUs (Intel Xeon 6975P-C).", "Our DFT code, HSE06 single point with band energies (16 atoms, 54 k-points, bands at 2 k-points): 3.2 min on 16 vCPUs (AMD EPYC).", "Our DFT code, r²SCAN single point with band energies (16 atoms, 64 k-points, bands at 4 k-points): 21 s on 4 vCPUs (AMD EPYC).", "Our DFT code, r²SCAN DFPT Γ-point phonons, permittivity and Born charges with their ground state (16 atoms, 72 k-points, 294-point k-mesh for the density and further k-points of its own for the field's response): 2.9 min on 16 vCPUs (AMD EPYC).", "Our DFT code, r²SCAN DFPT Γ-point phonons with their ground state (16 atoms, 256 k-points): 3.3 min on 16 vCPUs (AMD EPYC).", "pydefect, finite-size charge corrections, 29 runs: 2 to 4 s each on 4 vCPUs (AMD EPYC), summing to 83 s.", "Its runs, timed or not, include those on the perfect crystal, and the semilocal search for the defect's structures."]}}